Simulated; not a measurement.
{"film": "amorphous In–Ga oxide (In:Ga = 1:1)", "defect": "an oxygen vacancy", "method": "Plane-wave PAW DFT in VASP 6.6.1, with the potentials In_d, Ga_d_GW, Zn, O and H, at 450 eV, in a periodic amorphous cell of about 72 metal atoms, made self-consistent at the one k-point (¼, ¼, ¼). Each run begins with a rough one in PBEsol, which in a charged cell gives a BRMIX warning, as it starts from neutral atoms. Every run is a single point at a structure that r²SCAN relaxed in our DFT code, in a cell that a learned potential had quenched. A defect's structure is a minimum from a search about one site. It needn't be the lowest there, nor its charge the stable one. The cell has one defect for about 100 O, and a uniform background cancels any charge. Its O are matched to the perfect film's by the least movement, which also names any vacant site, and a distance from the defect is from the nearest of that site and its H. The O K edge is the absorption of X-rays by one O's 1s electron, in the dipole approximation, as the mean of three polarisations. The cell is made self-consistent, without spin, with a whole 1s electron or half of one taken from that O and from the cell, in the meta-GGA r²SCAN or LAK. With that density held, the empty levels are found at four special k-points. A line's energy is its level, plus the cost in total energy of the whole hole in the same functional, plus one constant for each method, which puts crystalline ZnO's highest peak at 537.6 eV, the median of seven published spectra, which span 1.1 eV. Lines are Gaussians, 1 eV wide at half height, and there are no vibrations or excitations of a second electron. Everything is for 528 to 548 eV. The edge is where the cross-section first reaches 0.25 Mb, the mean energy is weighted by it, and a peak is a maximum that stands out by 3% of the highest. An initial-state shift is the depth of r²SCAN's 1s level with no hole, less the mean in the perfect cell. For that, the levels of the half of the atoms that lie furthest from the defect are aligned with the perfect cell's. The O is the hydroxyl's, or at a vacancy the one within 4 Å whose level the vacancy changes most, up or down. It's compared with the O at the same site of the perfect film. A film's spectrum would be the mean over all its O. In, Ga and Zn count as bonded to O within 2.65, 2.35 and 2.5 Å, and to H within 2.45, 2.2 and 2.25, and H to O within 1.3.", "film's_making": "The film is modelled by 8 cubic, periodic and stoichiometric cells of 180 atoms, with no surface and no hydrogen of their own. A learned potential cooled each from a melt, at 10 K/ps from 1,900 to 700 K, at no pressure. r²SCAN relaxed the cells to zero pressure, though a cube keeps a shear stress of about 1 GPa, and aged them: it put a vacancy (neutral, and +2) or a proton at each O, or a hydride beside each metal atom, relaxed, undid that and relaxed again, and kept any form that was over 0.04 eV lower with no O–O or metal–metal bond. A wider search can still find lower ones. A sputtered or ALD film isn't made so, and its structure may differ.", "known_errors": "At three sites in r²SCAN with a whole hole, a 3×3×3 mesh in place of the four k-points changed the cross-section by 1% on average, and moved the edge and peaks by at most 0.1 eV, though a faint peak can come or go. No larger cell was tried, and no second code has repeated a spectrum.", "lab_check": "Six measured peaks of crystalline β-Ga₂O₃, In₂O₃ and Mg(OH)₂ were compared with our nearest ones. On the scale that we had fixed beforehand, from the highest peaks of ZnO and MgO, r²SCAN's with a whole hole were 1.0 eV off on average, or 30% of the peaks' spacing, which misses our bar of 15%. That matched different peaks of MgO, so after seeing the spectra we set the scale here on ZnO alone. On it the miss is 0.5 eV (15%) with a whole hole in either functional, which is no fresh test. Half a hole does as well on the oxides, but gives no separate first peak in the hydroxide. The heights weren't checked, and we found no measured spectrum of a film like these or of a defect.", "series": "O K edges: oxygen vacancies in amorphous In–Ga oxide (In:Ga = 1:1)", "cell": {"name": "cell 6, site 76", "atoms_with_no_defect": "In36 Ga36 O108", "side_Å": 13.23, "film's_density_g/cm³": 6.02}, "charge": "0", "metals_about_the_vacant_site_in_the_perfect_film": "InGa2", "atoms_within_4_Å_of_the_defect_or_described_below,_by_their_numbers_in_this_cell,_xyz_in_Å": "the vacant site: 0.00 0.00 0.00; In 27: -1.03 -0.86 -0.64; Ga 40: -0.55 1.00 1.33; O 96: 0.14 2.35 -0.09; O 147: -0.22 0.15 -2.40; Ga 58: 0.68 1.72 -1.71; O 83: -0.44 -2.59 0.44; O 175: -0.28 -0.43 2.79; Ga 41: 0.26 -2.10 2.13; O 154: 3.12 0.21 0.04; O 164: 0.49 2.18 2.39; O 112: -2.33 1.19 2.00; O 148: -3.13 -0.98 -0.50; O 126: -2.49 1.69 -1.48; Ga 53: 3.15 -1.52 0.61; O 131: 2.09 -2.30 1.92; O 106: 2.15 1.37 -2.65; O 115: 2.61 -2.52 -0.87; In 22: -1.58 3.47 -0.75; Ga 36: -3.83 0.69 -0.73", "about_this_form": ["In r²SCAN this form's highest filled level lies 0.3 to 0.7 eV under the conduction edge. "], "O": "atom 96", "is": "the most changed O within 4 Å", "neighbours_(and_how_many_O_each_metal_has)": "Ga at 1.82 Å (4 O), Ga at 2.08 Å (4 O), In at 2.15 Å (6 O), In at 2.27 Å (6 O)", "from_the_defect_Å": 2.36, "in_the_perfect_film": "Ga at 1.90 Å (5 O), Ga at 2.00 Å (5 O), In at 2.08 Å (6 O), In at 2.20 Å (6 O)", "moved_from_there_Å": 0.21, "initial-state_shift_in_r²SCAN_eV": 0.66, "of_which_the_change_from_the_perfect_film_eV": 0.5, "absorption_in_the_perfect_film": {"cross-section_in_Mb_at_every_0.5_eV_from_528_eV": {"r²SCAN, whole hole": "0.00 0.00 0.00 0.00 0.00 0.00 0.01 0.04 0.12 0.23 0.41 0.75 1.17 1.40 1.26 0.90 0.70 0.61 0.46 0.34 0.35 0.42 0.51 0.64 0.69 0.69 0.71 0.72 0.64 0.51 0.46 0.45 0.46 0.46 0.43 0.38 0.35 0.37 0.39 0.40 0.40", "r²SCAN, half a hole": "0.00 0.00 0.00 0.00 0.00 0.01 0.04 0.09 0.16 0.23 0.38 0.60 0.89 1.28 1.45 1.21 0.94 0.79 0.59 0.48 0.48 0.50 0.58 0.67 0.73 0.77 0.79 0.83 0.77 0.66 0.60 0.58 0.59 0.57 0.50 0.44 0.42 0.43 0.43 0.43 0.46", "LAK, whole hole": "0.00 0.00 0.00 0.00 0.00 0.00 0.01 0.05 0.13 0.25 0.44 0.78 1.17 1.35 1.19 0.89 0.71 0.57 0.40 0.32 0.35 0.41 0.48 0.57 0.61 0.62 0.65 0.68 0.64 0.51 0.44 0.43 0.46 0.48 0.45 0.38 0.35 0.37 0.38 0.38 0.39"}, "peaks_in_eV_(and_Mb)": {"r²SCAN, whole hole": "534.5 (1.41), 541.3 (0.72)", "r²SCAN, half a hole": "534.9 (1.46), 541.5 (0.83)", "LAK, whole hole": "534.5 (1.35), 541.5 (0.68), 544.4 (0.48)"}, "edge_eV": {"r²SCAN, whole hole": 532.55, "r²SCAN, half a hole": 532.58, "LAK, whole hole": 532.51}, "mean_energy_eV": {"r²SCAN, whole hole": 539.05, "r²SCAN, half a hole": 539.28, "LAK, whole hole": 539.03}}, "absorption_with_the_defect": {"cross-section_in_Mb_at_every_0.5_eV_from_528_eV": {"r²SCAN, whole hole": "0.00 0.00 0.00 0.00 0.00 0.00 0.02 0.10 0.24 0.46 0.80 1.11 1.20 1.04 0.82 0.70 0.69 0.69 0.60 0.49 0.50 0.55 0.54 0.54 0.58 0.57 0.55 0.56 0.54 0.45 0.38 0.36 0.40 0.42 0.40 0.40 0.42 0.46 0.44 0.38 0.35", "r²SCAN, half a hole": "0.00 0.00 0.00 0.00 0.00 0.03 0.08 0.16 0.26 0.41 0.62 0.92 1.25 1.31 1.05 0.89 0.90 0.87 0.68 0.57 0.61 0.64 0.64 0.66 0.69 0.69 0.69 0.71 0.64 0.52 0.46 0.48 0.49 0.46 0.44 0.45 0.50 0.51 0.47 0.43 0.41", "LAK, whole hole": "0.00 0.00 0.00 0.00 0.00 0.00 0.04 0.13 0.29 0.53 0.84 1.05 1.10 0.98 0.77 0.68 0.69 0.66 0.54 0.45 0.49 0.53 0.50 0.50 0.53 0.54 0.53 0.55 0.53 0.44 0.37 0.36 0.39 0.41 0.40 0.40 0.42 0.45 0.41 0.36 0.34"}, "peaks_in_eV_(and_Mb)": {"r²SCAN, whole hole": "533.9 (1.21), 540.2 (0.58), 546.6 (0.47)", "r²SCAN, half a hole": "534.3 (1.33), 541.4 (0.71), 546.3 (0.52)", "LAK, whole hole": "533.9 (1.11), 538.5 (0.53), 541.7 (0.56), 546.5 (0.45)"}, "edge_eV": {"r²SCAN, whole hole": 532.02, "r²SCAN, half a hole": 531.96, "LAK, whole hole": 531.88}, "mean_energy_eV": {"r²SCAN, whole hole": 538.74, "r²SCAN, half a hole": 538.88, "LAK, whole hole": 538.7}}, "change_from_the_perfect_film_eV": {"edge": {"r²SCAN, whole hole": -0.53, "r²SCAN, half a hole": -0.62, "LAK, whole hole": -0.62}, "mean energy": {"r²SCAN, whole hole": -0.31, "r²SCAN, half a hole": -0.4, "LAK, whole hole": -0.33}}, "run_times": ["r²SCAN ground state, with core levels and field gradients, in VASP, 2 runs (179 to 180 atoms): 664 to 691 s each on 16 vCPUs (AMD EPYC).", "r²SCAN single point with a core hole, and its absorption at that density, in VASP, 2 runs (179 to 180 atoms): 2,934 to 3,652 s each on 16 vCPUs (AMD EPYC).", "r²SCAN single point with half a core hole, and its absorption at that density, in VASP, 2 runs (179 to 180 atoms): 3,510 to 3,659 s each on 16 vCPUs (AMD EPYC).", "LAK single point with a core hole, and its absorption at that density, in VASP, 2 runs (179 to 180 atoms): 1,797 to 3,394 s each on 16 vCPUs (AMD EPYC, Intel Xeon).", "LAK ground state, with core levels and field gradients, in VASP, 2 runs (179 to 180 atoms): 1,136 to 1,495 s each on 16 vCPUs (AMD EPYC)."]}